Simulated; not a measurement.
{"formula": "SrMo2O4(AsO4)2", "space_group": "P2_1/c", "property": "lattice thermal conductivity", "of": {"temperature_K": 300}, "method": {"name": "the phonons' Boltzmann equation with three-phonon, four-phonon and isotope scattering, and wave-like tunnelling between branches, on forces from r²SCAN", "program": "The DFT code, phono3py 4.13 and FourPhonon 1.3, with our own scripts for the force constants", "known_error": "In our test of r²SCAN near 300 K on 44 crystals that are bonded in three dimensions, it lay typically 13% above single crystals' measured values and 50% above polycrystals', and one in ten was off by a factor of 2."}, "notes": ["The crystal is taken as perfectly ordered, and any mixing of its elements on one kind of site, as in a solid solution, would usually lower the conductivity, and greatly if their masses differ widely.", "The conductivity is a mean over directions, for the perfect lattice as it is at 0 K, whether or not that survives to this temperature.", "The force constants were fitted to the forces in 70 randomly displaced supercells, with Born charges found by perturbation theory with r²SCAN.", "The strongest bonds set the cubic forces' share, which says little of a loosely held atom.", "The carriers' medians are weighted by the heat that each mode carries, and that of the free path needn't be the product of the other two. These medians follow whichever modes still carry the heat, so more scattering can raise them.", "The carriers' speed along a direction is only its part that way, and the figures that name no direction are of the mean.", "Branches are counted from the lowest at each wavevector.", "The phonons' mesh has 147 wavevectors, and a listed mode's share of the heat is that of all its equivalent wavevectors together. The modes nearest Γ also stand for the longer waves that the mesh misses, so their shares, and those of the lowest frequencies, depend on the mesh.", "Tunnelling between branches is in the conductivity, and is left out of the shares of the heat and of the medians.", "The grains' walls are taken to scatter every phonon. The values by axis within one grain have the bulk crystal's tunnelling.", "Wavevectors q are in the reciprocal axes of the conventional cell.", "The remaining notes are on the crystal's structure and ground state.", "In a wide-gap oxide of Ti, V, Nb, Ta, Mo or W, the gap in r²SCAN is typically 0 to 15% below the measured edge of absorption, by our tests."], "values": {"conductivity_W_per_m_K": 1.6, "conductivity_by_axis_W_per_m_K": {"a": 2.1, "b": 1.1, "c": 1.4}, "principal_conductivities_W_per_m_K": [1.1, 1.4, 2.2], "isotopically_pure_conductivity_W_per_m_K": 1.6, "conductivity_in_100_nm_grains_W_per_m_K": 1.4, "conductivity_by_axis_within_one_100_nm_grain_W_per_m_K": {"a": 2.0, "b": 0.97, "c": 1.3}, "frequency_below_which_heat_is_carried_in_100_nm_grains_cm-1": {"50%": 74, "90%": 317}, "percent_of_heat_by_the_lowest_three_branches_in_100_nm_grains": 43, "lattice_thermal_diffusivity_mm2_per_s": 0.73, "isochoric_heat_capacity_MJ_per_m3_K": 2.13, "heat_carriers": {"median_free_path_nm": 5.1, "median_speed_km_per_s": 2.0, "median_lifetime_ps": 2.9, "percent_of_heat_capacity_that_carries_half_the_heat": 1.9}, "heat_carriers_along_the_best_direction": {"median_speed_km_per_s": 1.6, "median_lifetime_ps": 2.2, "percent_of_heat_capacity_that_carries_half_the_heat": 2.3}, "heat_carriers_along_the_worst_direction": {"median_speed_km_per_s": 1.4, "median_lifetime_ps": 4.2, "percent_of_heat_capacity_that_carries_half_the_heat": 0.53}, "frequency_below_which_heat_is_carried_cm-1": {"50%": 61, "90%": 305}, "percent_of_heat_by_frequency_cm-1": {"0 to 50": 44, "50 to 100": 21, "100 to 150": 10, "150 to 200": 6, "200 to 250": 3, "250 to 300": 5, "300 to 350": 4, "350 to 400": 4, "over 400": 3}, "percent_of_heat_by_branch": {"1": 18, "2": 22, "3": 8, "4": 2, "5": 3, "6": 2, "7 to 102": 44}, "modes_that_carry_the_most_heat": [{"branch": 1, "at": "q = (1/7, 1/7, 0)", "equivalent_wavevectors": 4, "frequency_cm-1": 26, "speed_km_per_s": 2.9, "lifetime_ps": 16, "percent_of_heat": 3.7}, {"branch": 2, "at": "q = (0, 0, 1/3)", "equivalent_wavevectors": 2, "frequency_cm-1": 28, "speed_km_per_s": 2.9, "lifetime_ps": 13, "percent_of_heat": 2.7}, {"branch": 2, "at": "q = (1/7, 0, 0)", "equivalent_wavevectors": 2, "frequency_cm-1": 21, "speed_km_per_s": 2.9, "lifetime_ps": 21, "percent_of_heat": 2.7}, {"branch": 2, "at": "q = (0, 1/7, 0)", "equivalent_wavevectors": 2, "frequency_cm-1": 18, "speed_km_per_s": 2.5, "lifetime_ps": 24, "percent_of_heat": 2.3}, {"branch": 3, "at": "q = (0, 1/7, 0)", "equivalent_wavevectors": 2, "frequency_cm-1": 28, "speed_km_per_s": 4.0, "lifetime_ps": 9.0, "percent_of_heat": 2.1}, {"branch": 2, "at": "q = (0, 1/7, 1/3)", "equivalent_wavevectors": 4, "frequency_cm-1": 37, "speed_km_per_s": 2.8, "lifetime_ps": 7.2, "percent_of_heat": 2.1}, {"branch": 1, "at": "q = (0, 1/7, 1/3)", "equivalent_wavevectors": 4, "frequency_cm-1": 27, "speed_km_per_s": 2.2, "lifetime_ps": 11, "percent_of_heat": 2.0}, {"branch": 1, "at": "q = (0, 0, 1/3)", "equivalent_wavevectors": 2, "frequency_cm-1": 28, "speed_km_per_s": 2.5, "lifetime_ps": 12, "percent_of_heat": 1.8}], "heat_capacity_weighted_anharmonic_linewidth_percent_of_frequency": 2.6, "cubic_forces_at_classical_thermal_displacements_percent_of_harmonic": 14, "four_phonon_percent_of_heat_carrying_phonons_scattering": 14, "tunnelling_percent_of_conductivity": 26}, "structure": {"cell": {"a": 6.581, "b": 6.876, "c": 10.543, "beta": 91.63}, "sites": [["Sr", "2a", 0, 0, 0], ["Mo", "4e", 0.2517, 0.0454, 0.6647], ["As", "4e", 0.2428, 0.041, 0.3454], ["O", "4e", 0.0477, 0.6198, 0.8405], ["O", "4e", 0.2125, 0.6787, 0.0963], ["O", "4e", 0.2243, 0.185, 0.4728], ["O", "4e", 0.2432, 0.1474, 0.2016], ["O", "4e", 0.2575, 0.5102, 0.3222], ["O", "4e", 0.4615, 0.5899, 0.8603]], "relaxed_in": "r²SCAN", "starting_structure": "a calculated one from the Materials Project"}, "ground_state": {"method": "r²SCAN", "program": "dft", "energy_above_hull_meV_per_atom": 23, "magnetic_order": "none"}, "notes_on_the_results": {"notes": ["The direction of the lowest principal value lies along b.", "The conductivity would be 16% higher without four-phonon scattering, and unchanged in the relaxation-time approximation.", "Our own correction for the longest sound waves, which phono3py's mesh samples poorly, gives 10% of the conductivity.", "Tunnelling isn't calculated again for the mean values without four-phonon scattering, with one isotope of each element and in grains, but is held at 0.40 W/(m K).", "By the fitted force constants, the lowest optical mode at Γ is 56 cm⁻¹, with 37% of its kinetic energy on Mo, 28% on O, 24% on Sr and 12% on As; and the lowest mode of the waves that double the cell, at q = (0, 0, 1/2), is 39 cm⁻¹, with 30% of its kinetic energy on Mo, 29% on O, 20% on As and 20% on Sr. Under 40 cm⁻¹ the fit can be off by tens of cm⁻¹, and can hide a weak instability.", "A separate calculation of its harmonic spectrum, by frozen waves, found no imaginary mode at its own wavevectors."]}, "run_times": {"this_property": ["Drawing of randomly displaced supercells: 4 s on 4 vCPUs (Intel Xeon).", "r²SCAN single point, 74 runs: from 11 s (102 atoms, 2 k-points) to 72 s (170 atoms, 6 k-points) on 16 vCPUs, summing to 30 min.", "r²SCAN DFPT permittivity and Born charges with their ground state (34 atoms, 24 k-points, further k-points of its own for the field's response): 50 s on 16 vCPUs (AMD EPYC).", "phono3py and FourPhonon, phonon Boltzmann transport with three-phonon scattering and randomly sampled four-phonon processes, after a fit of force constants to given forces (34 atoms, 147 three-phonon q-points): 14 min on 16 vCPUs (AMD EPYC).", "Together these used 12 vCPU-hours."]}}